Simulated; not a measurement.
{"formula": "ScZrAu2Zn2", "space_group": "P-3m1", "property": "magnetic moments under pressure", "method": {"name": "r²SCAN, from cells of slightly less and more volume with the shape and atoms relaxed, at 0 K", "program": "dft", "known_error": "In our tests of r²SCAN on three strongly magnetic metals, the net moment's fall with pressure was within 12% of the measured one in two of them, but three times too small in YFe₂, and in 29 crystals whose d ln m/d ln V was 1 or more, another meta-GGA found no magnetic order in half, and typically differed by a factor of two in the rest."}, "notes": ["The values leave out spin–orbit coupling."], "caution": "Some of these results are doubtful; see the notes after them.", "values": {"log_moment_slope_with_log_volume": null, "hydrostatic_bulk_modulus_GPa": 102}, "structure": {"cell": {"a": 4.499, "c": 6.066}, "sites": [["Sc", "1a", 0, 0, 0], ["Zr", "1b", 0, 0, 0.5], ["Au", "2d", "1/3", "2/3", 0.2529], ["Zn", "2d", "1/3", "2/3", 0.7489]], "relaxed_in": "r²SCAN", "starting_structure": "a calculated one from the Alexandria database"}, "ground_state": {"method": "r²SCAN", "program": "dft", "energy_above_hull_meV_per_atom": 38, "magnetic_order": "ferromagnetic", "kind_of_order_is_decided_in_this_method": false}, "notes_on_the_results": {"notes": ["With 2% less and more volume (steps of 0.02 in ln V), and the shape and atoms relaxed, in the same magnetic order, the pressure changes by +2.21 and −1.88 GPa, which is a bulk modulus of 102 GPa. Each 1% of volume changes a by 0.13% and c by 0.74%.", "The integral of the spin density's size, which is 0.14 μB per atom, changes by +1.96% when squeezed and by −6.49% when stretched. Those make no single slope, as where the spin state changes. The squeezed side alone gives a d ln m/d ln V of −0.98 and the stretched side −3.25, and neither counts as a result.", "The remaining notes are on the crystal's structure and ground state.", "The magnetic order is undecided, since the lowest states are too close to rank with confidence. DFT often gives a metal weak moments that the real one lacks, so this one's may not be real."]}, "run_times": {"this_property": ["r²SCAN relaxation in a fixed cell, 7 runs (6 atoms, 972 k-points, spin-polarised, 3 steps): 18 to 39 s each on 16 vCPUs (Intel Xeon), summing to 2.8 min."]}}